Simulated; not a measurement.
{"formula": "Ba3PtO6", "space_group": "C2/m", "property": "electric field gradients and quadrupole couplings", "method": {"name": "r²SCAN", "program": "dft", "known_error": "In our tests on 74 crystals, none a known magnet or with a U, 83 quadrupole couplings lay typically 10% from the measured ones, but small ones can be far off, and in four salts with nearly degenerate d orbitals Fe's Mössbauer splittings were mostly 1.6 to 3 times too large."}, "notes": ["The gradients are for atoms at rest. Vzz is the tensor's principal value of largest size. A coupling is the size of eQVzz/h, for the isotope's tabulated quadrupole moment Q (Stone, IAEA, INDC(NDS)-0833, 2021). A site's number counts its element's sites in the structure's order.", "Spin–orbit coupling is left out, which can move the gradients at and beside Pt. In our tests it moved some heavy elements' by next to nothing, and Bi's in Bi₂Se₃ by over half.", "The gradients are those of the magnetic state, whose order, uneven filling of the orbitals or slight distortion can give a site a gradient or an asymmetry that the structure's symmetry forbids. Where it makes a site's atoms differ, the largest is given. An NQR line leaves out the hyperfine field of that order, which would split it.", "The remaining notes are on the crystal's structure and ground state.", "The ground state's two gaps alone don't show whether spin–orbit coupling has inverted the bands.", "Without a U, r²SCAN can turn an insulating oxide or halide with moments into a metal.", "The magnetic orders were compared without spin–orbit coupling, which is strong on Pt, and can change which is lowest.", "r²SCAN can give a metal moments that are too large, or that the real one lacks, and can choose the wrong order."], "caution": "Some of these results are doubtful; see the notes after them.", "values": {"sites": {"Ba1": {"Vzz_1e21_V_per_m2": -10.0, "asymmetry": 0.01, "isotope": "137Ba", "quadrupole_coupling_size_MHz": 57.3, "highest_NQR_line_MHz": 28.6}, "Ba2": {"Vzz_1e21_V_per_m2": 4.96, "asymmetry": 0.68, "isotope": "137Ba", "quadrupole_coupling_size_MHz": 28.3, "highest_NQR_line_MHz": 15.2}, "Pt": {"Vzz_1e21_V_per_m2": null}, "O1": {"Vzz_1e21_V_per_m2": 8.56, "asymmetry": 0.06, "Vzz_axis": "towards a neighbouring Pt", "isotope": "17O", "quadrupole_coupling_size_MHz": 5.3, "highest_NQR_line_MHz": 1.59}, "O2": {"Vzz_1e21_V_per_m2": 9.63, "asymmetry": 0.03, "Vzz_axis": "towards a neighbouring Pt", "isotope": "17O", "quadrupole_coupling_size_MHz": 5.96, "highest_NQR_line_MHz": 1.79}}}, "structure": {"cell": {"a": 10.468, "b": 6.074, "c": 6.35, "beta": 123.38}, "sites": [["Ba", "2a", 0, 0, 0], ["Ba", "4i", 0.2395, 0, 0.7247], ["Pt", "2d", 0, 0.5, 0.5], ["O", "4i", 0.2915, 0, 0.2058], ["O", "8j", 0.0535, 0.2724, 0.3421]], "relaxed_in": "r²SCAN", "starting_structure": "a calculated one from the Alexandria database"}, "ground_state": {"method": "r²SCAN", "program": "dft", "energy_above_hull_meV_per_atom": 61, "magnetic_order": "ferromagnetic"}, "notes_on_the_results": {"notes": ["In 10²¹ V/m², Vzz comes out as +6.87 (asymmetry 0.60) at Pt. That isn't given as a value, since it's what is left of large parts that cancel, on which our codes have disagreed.", "By Löwdin's projections, O1's p orbital along the axis of Vzz holds 1.50 electrons, and the two across it 1.69 each on average; O2's p orbital along the axis of Vzz holds 1.49 electrons, and the two across it 1.71 each on average. These counts move charge from anions to cations, so they compare only between sites with like neighbours, and to about 0.03 electron. In our tests such counts followed large changes of a gradient, but not always those of about 10%.", "At Ba1 and Ba2, a coarser mesh of k-points may change the gradient by up to a quarter, or by 0.04 × 10²¹ V/m² where it is small.", "The remaining notes are on the crystal's structure and ground state.", "The crystal's relaxation began in space group P2_1/c with 20 atoms in the primitive cell, and ended within 0.03 Å of the higher symmetry of space group C2/m.", "By the formula's charges, its Pt has four 5d electrons, and in an octahedron spin–orbit coupling usually leaves such an ion with no moment (J = 0). So the real crystal may well have no moments on Pt, and no order of them. In our tests K₂OsBr₆ and Ba₂YIrO₆ kept their moments even with the coupling, though both are really non-magnetic (Warzanowski et al., doi:10.1103/PhysRevB.108.125120, 2023; and Hammerath et al., arXiv:1707.06027, 2017)."]}, "run_times": {"this_property": ["r²SCAN single point with electric field gradients, 2 runs (20 atoms, spin-polarised): 63 s (280 k-points) and 2.6 min (560 k-points) on 16 vCPUs (AMD EPYC).", "r²SCAN single point (20 atoms, 256 k-points, spin-polarised): 91 s on 16 vCPUs (AMD EPYC).", "Together these used 83 vCPU-minutes."]}}